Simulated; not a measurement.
{"formula": "RbMnCl3", "space_group": "P6_3/mmc", "property": "lattice thermal conductivity", "of": {"temperature_K": 300}, "method": {"name": "harmonic phonons by finite displacements in r²SCAN+U+rVV10", "program": "Our DFT code for the forces and phonopy 4.13 for the interpolation, with our own scripts for the force constants and sums", "known_error": "In our tests of r²SCAN, 11 of 136 crystals with a measured structure had an imaginary mode, and in 7 crystals whose lowest mode was at 20i to 73i cm⁻¹, VASP's lay within 9 cm⁻¹ of it."}, "notes": ["The remaining notes are on the crystal's structure and ground state.", "In our tests on five chlorides and bromides, the gap in r²SCAN with a U was up to 1.5 eV too narrow.", "r²SCAN+U+rVV10 can choose the wrong magnetic order, or give one to a crystal that really has none."], "caution": "Some of these results are doubtful; see the notes after them.", "values": {"conductivity_W_per_m_K": null}, "structure": {"cell": {"a": 7.115, "c": 17.742}, "sites": [["Rb", "2b", 0, 0, 0.25], ["Rb", "4f", "1/3", "2/3", 0.086], ["Mn", "2a", 0, 0, 0], ["Mn", "4f", "1/3", "2/3", 0.6614], ["Cl", "6h", 0.5042, 0.0084, 0.25], ["Cl", "12k", 0.1659, 0.3318, 0.5821]], "relaxed_in": "r²SCAN+U+rVV10 (U = 1.7 eV on Mn)", "starting_structure": "a calculated one from the Materials Project"}, "ground_state": {"method": "r²SCAN+U+rVV10", "program": "our DFT code", "energy_above_hull_meV_per_atom": 0, "magnetic_order": "antiferromagnetic"}, "notes_on_the_results": {"notes": ["No conductivity was calculated, since the Boltzmann equation needs every phonon to be real.", "There are imaginary modes at 2 of the 4 wavevectors that were calculated. The lowest calculated mode is 15i cm⁻¹ at Γ. It has 94% of its kinetic energy on Cl. Cl moves furthest. So the crystal would probably distort at 0 K, unless zero-point motion prevents it. Heat can make such a structure stable, which harmonic phonons can't show."]}, "run_times": {"this_property": ["Our DFT code, r²SCAN+U+rVV10 single point, 50 runs (spin-polarised): from 22 s (30 atoms, 24 k-points) to 2.3 min (60 atoms, 12 k-points) on 16 vCPUs, summing to 50 min.", "Our DFT code, PBEsol+U single point (30 atoms, 32 k-points, spin-polarised): 27 s on 4 vCPUs (AMD EPYC).", "Our DFT code, PBEsol+U single point (30 atoms, 81 k-points, spin-polarised): 20 s on 16 vCPUs (AMD EPYC).", "Our DFT code, PBEsol+U relaxation (30 atoms, 32 k-points, spin-polarised, 5 steps): 21 s on 16 vCPUs (AMD EPYC).", "Our DFT code, PBEsol+U single point with band energies, 2 runs (30 atoms, 81 k-points, spin-polarised): 47 s (bands at 34 k-points) and 47 s (bands at 39 k-points) on 16 vCPUs (AMD EPYC).", "Our DFT code, PBEsol+U DFPT permittivity and Born charges with their ground state (30 atoms, 32 k-points, further k-points of its own for the field's response, spin-polarised): 1.8 min on 16 vCPUs (AMD EPYC).", "phonopy, phonon spectrum and thermal properties from given force constants (30 atoms): 5 s on 4 vCPUs (AMD EPYC).", "phonopy, phonon density of states from given force constants (30 atoms): 2 s on 4 vCPUs (AMD EPYC).", "Together these used 14 vCPU-hours."]}}